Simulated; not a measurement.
{"formula": "Zn4P6N12S", "space_group": "I-43m", "property": "point defect", "of": {"defect": "As on S's site"}, "method": {"name": "HSE06 supercell at one k-point, with the atoms held where r²SCAN left them after a search in PBEsol, and corrected for its size", "program": "VASP 6.6.1, with our DFT code for the band gap and the permittivities, and pydefect 0.10.1 for the correction"}, "notes": ["Each charge's spin was chosen at a k-point that splits degenerate levels, and in PBEsol unless another came close there, so a higher one may be the true one. Only the nearest neighbours are listed, so longer bonds may be left out.", "The remaining notes are on the crystal's structure and ground state.", "The gap in r²SCAN is typically 20 to 30% too narrow, by our tests."], "caution": "Some of these results are doubtful; see the notes after them.", "values": {"host_band_gap_eV": 5.83, "stable_charges": [2, 1, 0, -1], "transition_levels": [{"charges": "+2/+1", "above_valence_band_eV": 0.11, "below_conduction_band_eV": 5.71}, {"charges": "+1/0", "above_valence_band_eV": 0.83, "below_conduction_band_eV": 5.0}, {"charges": "0/-1", "above_valence_band_eV": 1.65, "below_conduction_band_eV": 4.17}]}, "structure": {"cell": {"a": 8.176}, "sites": [["Zn", "8c", 0.1658, 0.1658, 0.1658], ["P", "12d", 0.25, 0.5, 0], ["N", "24g", 0.1401, 0.1401, 0.41], ["S", "2a", 0, 0, 0]], "relaxed_in": "r²SCAN", "starting_structure": "a calculated one from the Materials Project"}, "ground_state": {"method": "r²SCAN", "program": "our DFT code", "energy_above_hull_meV_per_atom": 0, "magnetic_order": "none"}, "notes_on_the_results": {"notes": ["Charges from +3 to −1 were calculated, in a supercell of 92 atoms whose images lie 11.6 Å apart. There, at one mean-value k-point, away from Γ, VASP relaxed 16 defect structures with PBEsol, and then, with r²SCAN, the best at each charge that the defect held. A relaxation stops, often at its first step in the second functional, once it is predicted to gain under 4 meV more in the first or 8 meV in the second, and that gain is counted. One that runs out of steps may have up to 50 meV left. The size correction (after Kumagai and Oba) uses a static permittivity of 8.1.", "VASP then ran HSE06 on four of the defect's structures and on the perfect cell, with the atoms held. Those are the states that were stable in r²SCAN or might become so, and the hybrid hasn't tested any other charge. The valence-band top is the perfect cell's highest level, moved by r²SCAN's step from its k-point to the true top, and the gap of 5.8 eV is HSE06's by our DFT code.", "As the Fermi level rises through the gap, the defect's charge goes from +2 to +1, then 0, then −1. (+2/+1) lies 0.11 eV above the valence-band top and 5.71 eV below the conduction-band bottom. (+1/0) lies 0.83 eV above the valence-band top and 5.00 eV below the conduction-band bottom. (0/−1) lies 1.65 eV above the valence-band top and 4.17 eV below the conduction-band bottom.", "Counting from the valence-band top, the study from r²SCAN's energies, in the same gap, has (+2/+1) at 0.24 eV; (+1/0) at 0.94 eV; (0/−1) at 1.73 eV.", "At a charge of −1, it has 4 Zn at 2.30 to 2.32 Å, where S had 4 Zn at 2.35 Å. At a charge of 0, with one unpaired electron and 55% of the atoms' spin on one As, it has 4 Zn at 2.34 to 2.61 Å, where S had 4 Zn at 2.35 Å. At a charge of +1, with two unpaired electrons and 57% of the atoms' spin on one As, it has 4 Zn at 2.40 to 2.64 Å, where S had 4 Zn at 2.35 Å. At a charge of +2, with three unpaired electrons and 59% of the atoms' spin on one As, it has 4 Zn at 2.62 to 2.72 Å, where S had 4 Zn at 2.35 Å.", "That near the valence-band top, and at so high a charge, (+2/+1) may not lie in the gap at all, given the error of the correction for the cell's size.", "In the study in r²SCAN, the last hole at a charge of +2 is bound hardly more deeply, if at all, than one that traps itself in the perfect crystal, which gains perhaps 0.22 eV with its self-interaction avoided. So it may belong or pass to the host, and that charge may not be stable. HSE06 often makes so wide a gap too narrow, by a few tenths of an eV or, in the widest, by over 2 eV, so levels may lie further from one edge or both than is given, and one just inside the true gap may be missed."], "on_the_method": {"known_error": "Only two deep acceptors' levels were checked, which were 0.06 and 0.13 eV deeper than measured."}}, "run_times": {"this_property": ["Our DFT code, r²SCAN single point (23 atoms, 32 k-points): 10 s on 4 vCPUs (AMD EPYC).", "Our DFT code, HSE06 single point with band energies (23 atoms, 3×3×3 k-mesh, bands at 4 k-points): 62 s on 16 vCPUs (AMD EPYC).", "Our DFT code, r²SCAN single point with band energies (23 atoms, 4×4×4 k-mesh, bands at 4 k-points): 13 s on 4 vCPUs (AMD EPYC).", "Our DFT code, r²SCAN DFPT Γ-point phonons, permittivity and Born charges with their ground state (23 atoms, 32 k-points, further k-points of its own for the field's response): 43 s on 16 vCPUs (AMD EPYC).", "pydefect, finite-size charge corrections, 20 runs: 2 s each on 4 vCPUs, summing to 40 s.", "Its runs, timed or not, include those on the perfect crystal, and the semilocal search for the defect's structures."]}}